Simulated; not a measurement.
{"formula": "CrSnS3", "space_group": "R-3", "property": "infrared spectrum", "method": {"name": "r²SCAN+rVV10, from the harmonic vibrations at Γ and the Born charges, with those charges from Berry phases, and with the electronic permittivity in HSE06", "program": "dft", "known_error": "In our tests of r²SCAN on 200 measured infrared and Raman lines of 41 crystals, half of the frequencies were within 1.6% and nine in ten within 7%, soft ones worst, but no intensity was compared with a measurement; none of those tests was on a magnet."}, "notes": ["In our tests HSE06's electronic permittivity was 5% below the measured one in MnO, and 7 to 25% below PBEsol+U's in four oxides.", "By symmetry, the optical modes are 10Ag + 10Eg, seen in Raman spectra alone; and 9Au + 9Eu, seen in infrared spectra alone.", "Only a few kinds of bond are examined in naming a mode's motion, so it may also stretch others.", "The lines are at their harmonic, transverse frequencies. Stability away from Γ wasn't calculated. Intensities are areas, averaged over directions and for a mole of the formula as it's written. A relative one has the largest as 100, and is null where symmetry forbids the line. Brackets give the direction of the field that is absorbed. Only the main shares of the kinetic energy are given.", "The values leave out spin–orbit coupling.", "The remaining notes are on the crystal's structure and ground state.", "Without a U, the gap in r²SCAN+rVV10 of a compound with moments on an open d shell can be several times too narrow.", "r²SCAN+rVV10 can choose the wrong magnetic order, or give one to a crystal that really has none."], "caution": "The crystal's structure or ground state is in some doubt; see the notes after the results.", "structure": {"cell": {"a": 6.187, "c": 37.921}, "sites": [["Cr", "6c", 0, 0, 0.0899], ["Cr", "6c", 0, 0, 0.424], ["Sn", "6c", 0, 0, 0.2319], ["Sn", "6c", 0, 0, 0.3219], ["S", "18f", 0, 0.3405, 0.7215], ["S", "18f", 0.0016, 0.6339, 0.7933]], "relaxed_in": "r²SCAN+rVV10", "starting_structure": "a guess, made by putting other elements into a structure that a learned potential had relaxed, and scaling its cell"}, "values": {"infrared_active_lines": 18, "strongest_line_cm-1": 307, "its_intensity_km_per_mol": 687, "total_intensity_km_per_mol": 1816, "highest_polar_longitudinal_frequency_cm-1": 359, "lines": [{"frequency_cm-1": 30, "symmetry": "Ag", "relative_intensity": null, "raman_active": true, "kinetic_energy": "Sn 70%, S 21%"}, {"frequency_cm-1": 39, "symmetry": "Eg", "relative_intensity": null, "raman_active": true, "kinetic_energy": "Sn 42%, S 36%, Cr 22%"}, {"frequency_cm-1": 61, "symmetry": "Eu (⊥ c)", "relative_intensity": 1, "raman_active": false, "kinetic_energy": "Sn 88%"}, {"frequency_cm-1": 80, "symmetry": "Eg", "relative_intensity": null, "raman_active": true, "kinetic_energy": "Sn 93%"}, {"frequency_cm-1": 104, "symmetry": "Ag", "relative_intensity": null, "raman_active": true, "kinetic_energy": "Sn 81%, S 18%"}, {"frequency_cm-1": 104, "symmetry": "Au (∥ c)", "relative_intensity": 8, "raman_active": false, "kinetic_energy": "Sn 59%, Cr 24%, S 17%"}, {"frequency_cm-1": 116, "symmetry": "Ag", "relative_intensity": null, "raman_active": true, "kinetic_energy": "Cr 41%, S 30%, Sn 28%"}, {"frequency_cm-1": 119, "symmetry": "Eg", "relative_intensity": null, "raman_active": true, "kinetic_energy": "S 69%, Sn 23%", "motion": "stretches Sn–S"}, {"frequency_cm-1": 131, "symmetry": "Eu (⊥ c)", "relative_intensity": 40, "raman_active": false, "kinetic_energy": "S 58%, Sn 31%", "motion": "stretches Sn–S"}, {"frequency_cm-1": 133, "symmetry": "Au (∥ c)", "relative_intensity": 8, "raman_active": false, "kinetic_energy": "Sn 75%, S 24%"}, {"frequency_cm-1": 152, "symmetry": "Au (∥ c)", "relative_intensity": 0, "raman_active": false, "kinetic_energy": "Cr 58%, S 42%"}, {"frequency_cm-1": 154, "symmetry": "Ag", "relative_intensity": null, "raman_active": true, "kinetic_energy": "Cr 58%, S 41%"}, {"frequency_cm-1": 178, "symmetry": "Eg", "relative_intensity": null, "raman_active": true, "kinetic_energy": "S 60%, Sn 22%, Cr 18%"}, {"frequency_cm-1": 179, "symmetry": "Eu (⊥ c)", "relative_intensity": 4, "raman_active": false, "kinetic_energy": "S 65%, Sn 19%, Cr 16%"}, {"frequency_cm-1": 200, "symmetry": "Ag", "relative_intensity": null, "raman_active": true, "kinetic_energy": "S 86%", "motion": "stretches Sn–S"}, {"frequency_cm-1": 216, "symmetry": "Eg", "relative_intensity": null, "raman_active": true, "kinetic_energy": "S 50%, Cr 49%"}, {"frequency_cm-1": 217, "symmetry": "Au (∥ c)", "relative_intensity": 1, "raman_active": false, "kinetic_energy": "S 83%", "motion": "stretches Sn–S"}, {"frequency_cm-1": 220, "symmetry": "Eu (⊥ c)", "relative_intensity": 0, "raman_active": false, "kinetic_energy": "S 56%, Cr 43%"}, {"frequency_cm-1": 248, "symmetry": "Eu (⊥ c)", "relative_intensity": 13, "raman_active": false, "kinetic_energy": "S 97%", "motion": "stretches Cr–S"}, {"frequency_cm-1": 251, "symmetry": "Eg", "relative_intensity": null, "raman_active": true, "kinetic_energy": "S 97%", "motion": "stretches Cr–S"}, {"frequency_cm-1": 264, "symmetry": "Eg", "relative_intensity": null, "raman_active": true, "kinetic_energy": "S 89%", "motion": "stretches Sn–S"}, {"frequency_cm-1": 271, "symmetry": "Eu (⊥ c)", "relative_intensity": 26, "raman_active": false, "kinetic_energy": "S 82%, Cr 17%"}, {"frequency_cm-1": 273, "symmetry": "Ag", "relative_intensity": null, "raman_active": true, "kinetic_energy": "S 88%", "motion": "stretches Cr–S"}, {"frequency_cm-1": 273, "symmetry": "Au (∥ c)", "relative_intensity": 0, "raman_active": false, "kinetic_energy": "S 89%", "motion": "stretches Cr–S"}, {"frequency_cm-1": 291, "symmetry": "Eg", "relative_intensity": null, "raman_active": true, "kinetic_energy": "S 58%, Cr 42%", "motion": "stretches Cr–S"}, {"frequency_cm-1": 293, "symmetry": "Au (∥ c)", "relative_intensity": 0, "raman_active": false, "kinetic_energy": "S 70%, Cr 30%", "motion": "stretches Cr–S"}, {"frequency_cm-1": 294, "symmetry": "Ag", "relative_intensity": null, "raman_active": true, "kinetic_energy": "S 72%, Cr 28%", "motion": "stretches Cr–S"}, {"frequency_cm-1": 295, "symmetry": "Eu (⊥ c)", "relative_intensity": 23, "raman_active": false, "kinetic_energy": "S 59%, Cr 41%", "motion": "stretches Cr–S"}, {"frequency_cm-1": 303, "symmetry": "Ag", "relative_intensity": null, "raman_active": true, "kinetic_energy": "S 93%", "motion": "stretches Sn–S"}, {"frequency_cm-1": 304, "symmetry": "Au (∥ c)", "relative_intensity": 5, "raman_active": false, "kinetic_energy": "S 91%", "motion": "stretches Sn–S"}, {"frequency_cm-1": 306, "symmetry": "Eg", "relative_intensity": null, "raman_active": true, "kinetic_energy": "Cr 51%, S 49%", "motion": "stretches Cr–S"}, {"frequency_cm-1": 307, "symmetry": "Eu (⊥ c)", "relative_intensity": 100, "raman_active": false, "kinetic_energy": "S 53%, Cr 47%", "motion": "stretches Cr–S"}, {"frequency_cm-1": 310, "symmetry": "Au (∥ c)", "relative_intensity": 7, "raman_active": false, "kinetic_energy": "S 96%", "motion": "stretches Sn–S and Cr–S"}, {"frequency_cm-1": 313, "symmetry": "Ag", "relative_intensity": null, "raman_active": true, "kinetic_energy": "S 98%", "motion": "stretches Sn–S and Cr–S"}, {"frequency_cm-1": 336, "symmetry": "Eg", "relative_intensity": null, "raman_active": true, "kinetic_energy": "S 85%", "motion": "stretches Sn–S"}, {"frequency_cm-1": 337, "symmetry": "Eu (⊥ c)", "relative_intensity": 13, "raman_active": false, "kinetic_energy": "S 85%", "motion": "stretches Sn–S"}, {"frequency_cm-1": 347, "symmetry": "Au (∥ c)", "relative_intensity": 13, "raman_active": false, "kinetic_energy": "S 51%, Cr 46%", "motion": "stretches Cr–S"}, {"frequency_cm-1": 360, "symmetry": "Ag", "relative_intensity": null, "raman_active": true, "kinetic_energy": "S 54%, Cr 43%", "motion": "stretches Cr–S"}]}, "ground_state": {"method": "r²SCAN+rVV10", "program": "dft", "energy_above_hull_meV_per_atom": 65, "magnetic_order": "antiferromagnetic", "kind_of_order_is_decided_in_this_method": false}, "notes_on_the_results": {"notes": ["The Born charges, as means over directions and each element's atoms, are 2.14 for Cr, 3.55 for Sn and −1.89 for S. A line's dipole needn't follow from the mean Born charges, since their principal values run from 0.78 to 2.87 for Cr, from 2.56 to 4.64 for Sn and from −3.21 to −0.68 for S.", "The remaining notes are on the crystal's structure and ground state.", "The crystal's relaxation began in space group R-3 with 10 atoms in the primitive cell, and didn't keep that symmetry.", "The magnetic order is undecided, since the lowest states are too close to rank with confidence.", "The pattern of the opposed spins is in doubt, since the order that was lowest in rougher runs seems to lack a change of structure by which the ground state gained."]}, "run_times": {"this_property": ["r²SCAN+rVV10 finite-difference Γ-point phonons with their ground state (40 atoms, 25 k-points, spin-polarised): 20 min on 16 vCPUs (AMD EPYC).", "r²SCAN+rVV10 single point with Berry-phase polarisation (40 atoms, 6×6×6 k-mesh, spin-polarised): 1.8 min on 16 vCPUs (AMD EPYC).", "r²SCAN+rVV10 single point with Berry-phase polarisation, 20 runs (40 atoms, 6×6×6 k-mesh, spin-polarised): 2.1 to 6.2 min each on 32 vCPUs, summing to 73 min.", "HSE06 single point (40 atoms, 16 k-points, spin-polarised): 3.3 min on 16 vCPUs (Intel Xeon).", "HSE06 DFPT permittivity and Born charges with their ground state (40 atoms, 16 k-points, further k-points of its own for the field's response, spin-polarised): 23 min on 32 vCPUs (AMD EPYC).", "Together these used 58 vCPU-hours."]}}